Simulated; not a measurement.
{"formula": "Ti2NiZn", "space_group": "P4/mmm", "property": "relaxed structure and formation energy", "method": {"name": "r²SCAN", "program": "dft", "known_error": "On magnetic metals in our tests, it missed measured formation enthalpies by 0.08 eV per atom and volumes by 2% on average. Its competing phases and elements may have used any of our builds. Put on one zero, their energies agreed within 0.13 meV per atom in nine of ten, but about one magnetic run in fifty ended in another state."}, "notes": ["A learned potential took the relaxation's first steps, and DFT finished it. No distortion of lower symmetry was looked for, except any that an order of spins or orbitals brings, so the crystal may be unstable against one.", "The hull is built from a list of measured and predicted phases of these elements, in the same method. Most of those were relaxed by a learned potential and then loosely by DFT, which in a few left the potential's cell as it was.", "In our tests the cohesive energies of 22 transition metals missed by 0.4 eV per atom on average, and a compound carries its elements' errors in proportion.", "The states at the Fermi level are averaged over about 0.1 eV.", "The formation energy is relative to ω-Ti (lower in r²SCAN than its usual form), ferromagnetic fcc Ni and hcp Zn.", "r²SCAN can give a metal moments that are too large, or that the real one lacks, and can choose the wrong order."], "values": {"formation_energy_eV_per_atom": -0.288, "energy_above_hull_meV_per_atom": 43, "cohesive_energy_eV_per_atom": 4.16, "band_gap_eV": 0.0, "states_at_fermi_level_per_eV_per_atom": 0.48, "unenhanced_sommerfeld_coefficient_mJ_per_K2_per_mol_of_atoms": 1.12, "density_g_per_cm3": 6.31, "volume_Å3_per_atom": 14.46, "magnetic_order": "antiferromagnetic", "kind_of_order_is_decided_in_this_method": true, "net_moment_μB_per_formula_unit": 0.0, "dimensions_of_bonding": 3, "is_polar": false, "nearest_neighbours_Å": {"Ti–Ni": 2.6, "Ti–Zn": 2.72}, "neighbours": {"Ti": "4 Ni at 2.60 Å, 4 Zn at 2.72 Å and 6 Ti (1 at 2.89, 4 at 3.06 and 1 at 3.29 Å)", "Ni": "8 Ti at 2.60 Å, 4 Ni at 3.06 Å and 2 Zn at 3.09 Å", "Zn": "8 Ti at 2.72 Å, 4 Zn at 3.06 Å and 2 Ni at 3.09 Å"}, "lowest_mixture_of_other_formulas": [{"formula": "TiNi", "space_group": "Cmcm", "share_of_atoms": 0.5, "formation_energy_eV_per_atom": -0.4, "structure_is_from": "the Materials Project"}, {"formula": "TiZn", "space_group": "P4/mmm", "share_of_atoms": 0.5, "formation_energy_eV_per_atom": -0.263, "structure_is_by_analogy": true}], "energy_above_that_mixture_meV_per_atom": 43}, "structure": {"cell": {"a": 3.059, "c": 6.183}, "sites": [["Ti", "2g", 0, 0, 0.2337], ["Ni", "1c", 0.5, 0.5, 0], ["Zn", "1d", 0.5, 0.5, 0.5]], "relaxed_in": "r²SCAN", "before_relaxation": {"source": "a calculated one from the Alexandria database", "space_group": "P4/mmm", "cell": {"a": 3.087, "c": 6.131}, "sites": [["Ti", "2g", 0, 0, 0.2354], ["Ni", "1c", 0.5, 0.5, 0], ["Zn", "1d", 0.5, 0.5, 0.5]]}}, "notes_on_the_results": {"notes": ["Another structure of this formula, one from Alexandria in space group P4mm, lies 2 meV per atom above the crystal, which counts as a tie, and has nearly the same volume."]}, "run_times": {"relaxation_and_ground_state": ["The learned potential PET-OMat, first guess at the structure, which DFT may not use (4 atoms): 10 s on 4 vCPUs (AMD EPYC).", "r²SCAN single point, 15 runs: from 7 s (4 atoms, 512 k-points, light settings) to 31 s (8 atoms, 256 k-points, spin-polarised, light settings) on 4 vCPUs (Intel Xeon), summing to 4.3 min.", "r²SCAN single point (8 atoms, 1,936 k-points, spin-polarised): 23 s on 16 vCPUs (Intel Xeon).", "r²SCAN relaxation (4 atoms, 648 k-points, spin-polarised, 6 steps): 25 s on 4 vCPUs (Intel Xeon).", "r²SCAN relaxation, 6 runs (spin-polarised): from 10 s (8 atoms, 288 k-points, 6 steps) to 33 s (4 atoms, 3,872 k-points, 7 steps) on 16 vCPUs, summing to 2.1 min.", "r²SCAN single point with band energies (8 atoms, 1,936 k-points, bands at 196 k-points, spin-polarised): 22 s on 16 vCPUs (AMD EPYC).", "Together these used 65 vCPU-minutes."]}}